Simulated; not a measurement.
{"formula": "PdAuTe4", "space_group": "C2/m", "property": "Mössbauer parameters", "of": {"nucleus": "197Au"}, "method": {"name": "r²SCAN+rVV10", "program": "dft", "known_error": "Those of linear gold(I) were 11 to 38% too small, and those of square-planar gold(III) up to 1.9 mm/s off, most of all where the measured one is near zero."}, "notes": ["Spin–orbit coupling is left out, which can move the gradients at and beside Au and Te. In our tests it moved some heavy elements' by next to nothing, and Bi's in Bi₂Se₃ by over half."], "structure": {"cell": {"a": 12.571, "b": 4.11, "c": 7.154, "beta": 124.5}, "sites": [["Pd", "2a", 0, 0, 0], ["Au", "2d", 0, 0.5, 0.5], ["Te", "4i", 0.1463, 0, 0.4569], ["Te", "4i", 0.3697, 0, 0.0403]], "relaxed_in": "r²SCAN+rVV10", "starting_structure": "a calculated one from the Alexandria database"}, "values": {"sites": {"Au": {"isomer_shift_mm_per_s": null, "quadrupole_splitting_mm_per_s": -1.43, "Vzz_1e21_V_per_m2": -13.4, "asymmetry": 0.15, "Vzz_axis": "towards a neighbouring Te"}}}, "ground_state": {"method": "r²SCAN+rVV10", "program": "dft", "energy_above_hull_meV_per_atom": 6, "magnetic_order": "none"}, "notes_on_the_results": {"notes": ["The parameters are for atoms at rest. Velocities are for the γ ray of 77.3 keV. The splitting has the sign of eQVzz, for the ground level's tabulated quadrupole moment Q of +547 mb (Stone, IAEA, INDC(NDS)-0833, 2021).", "At Au the isomer shift comes out as +1.82 mm/s.", "By Löwdin's projections in the DFT code, Au's d orbitals hold 9.60 electrons, and dxy + dx²−y² − (dxz + dyz)/2 − dz² is +0.08, with z along the axis of Vzz. These counts move charge from anions to cations, so they compare only between sites with like neighbours, and to about 0.03 electron. A positive imbalance makes Vzz more positive, but uneven p orbitals, which aren't counted, often outweigh it.", "The isomer shift is against a source in Pt, from the density at the nucleus by a straight line that is fitted to the measured shifts of 12 sites. It misses those by nearly a fifth of their range, so the shift isn't given as a value."]}, "run_times": {"this_property": ["r²SCAN+rVV10 single point with electric field gradients (6 atoms, 2,560 k-points): 37 s on 16 vCPUs (Intel Xeon).", "r²SCAN+rVV10 single point with electric field gradients on a coarser k-mesh as a check (6 atoms, 1,296 k-points): 89 s on 4 vCPUs (Intel Xeon).", "r²SCAN+rVV10 single point (6 atoms, 576 k-points): 14 s on 16 vCPUs (AMD EPYC).", "Together these used 20 vCPU-minutes."]}}